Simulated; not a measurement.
{"what": "The least recoil energy that knocks Ge off a surface, as in sputtering and in the ion step of plasma atomic layer etching", "surface": "bare rutile GeO₂(110)", "kick": "It's given to the Ge atom, along the outward normal.", "series": "Other records change the material, its ending, the modifier, its coverage, the kicked atoms or the angle.", "method": "Born–Oppenheimer molecular dynamics in plane-wave PAW DFT, with r²SCAN in VASP, a cutoff of 400 eV and no dipole correction. It has Γ alone, Gaussian smearing of 0.08 eV, whose free energy it follows, and the PAW files Ge and O.", "search": "The kicked atoms are given one common velocity, and the rest start still, at 0 K. Velocity Verlet moves them on VASP's forces, with no thermostat and a time step that keeps each move under about 0.1 Å. As bonds stretch, the electrons are solved again from spin-polarised starts, and a lower state is taken. A trial near the threshold then goes back to about where that state became the lower. The energy that it still gains is added to the outward motion of the kicked atoms and their ligands. A trial ends once the leading atom has turned back, or has come clear, with whatever it carries, by 2.5 Å more than the covalent radii's sum and at least 4 Å, or by 0.8 Å less once it's over the whole slab and pulled by under 0.2 eV/Å. One that does neither in 1.6 ps or 700 steps, or that nears the slab's next image, counts as not leaving. One that is clear counts as leaving if it has energy to spare. That is its kinetic energy along the normal, less the binding that remains and the numerical drift of the total energy, of which a hot molecule, or one with atoms that weren't kicked, is charged only its rise's share. The binding comes from the slab and the fragment calculated apart, each neutral and as it stands. Kicks are tried until one that takes it off and one that doesn't lie within 6%. That assumes that a stronger kick never does less, which can fail where the atom runs into others or can take them with it. Where that seemed likely, a weaker kick was tried too.", "limits": "This is one site and one direction, and counts only the first flight. What leaves is taken to be neutral, and the electrons stay in their lowest state that was found. Their total spin is free to change, which a real flight may be too quick for, and would then cost more. There are no vibrations, which would spread the threshold, and no spin–orbit coupling, which would lower it for a heavy open-shell atom. It isn't the ion energy at which sputtering begins, since an ion passes on only part of its energy, and that has to be turned outwards.", "check_against_measurements": "Three thresholds in r²SCAN were checked against electron-beam damage. A threshold's largest part is the energy to free an atom, which was checked by 24 elements' cohesive energies, without zero-point or spin–orbit terms. In r²SCAN those are a mean of 0.36 eV (6%) off, and the differences between elements 0.51 eV (25%), of which 94% have the right sign. The three thresholds meet the marks that were set beforehand, and those differences miss theirs, of 20%. Neither check has a surface of this sort, so it's unchecked.", "slab": "Ge₄₈O₉₆, over 107 Å². The slab was cut from the bulk crystal, with 4 trilayers, of which the lowest 2 are held. Its back is bare and relaxed. Binding on this face changes with the number of layers. On the bare slab, split water is bound about 0.1 eV (7%) more weakly than with five or six. Its lattice is r²SCAN+rVV10's, from our DFT code. Its free atoms were relaxed in r²SCAN in VASP, to a largest force of 0.02 eV/Å.", "threshold_in_r²SCAN": {"eV": 8.97, "between_eV": [8.581, 9.053], "found": "where the spare energy vanishes, by interpolation", "the_Ge_leaves_just_above_it_as": "GeO₂"}, "the_kicked_atoms": {"about": "In r²SCAN, before the kick. Bonds are judged by distance, up to 1.25 times the covalent radii's sum, but none is counted between a compound's cations, and only one for an H on a non-metal. Bader's charges scatter by about 0.1 e between like atoms.", "kicked_mass_Da": 72.6, "depth_of_the_Ge_under_the_highest_atom_Å": 1.09, "bonds_to_the_rest_Å": {"Ge–O": [1.8, 1.8, 1.96, 1.96, 1.99, 1.99]}, "in_the_way": "Going straight, a kicked Ge would pass 1.43 Å from O 138. They're 1.80 Å apart at rest, and their covalent radii sum to 1.86. That atom is carried off too.", "Bader_charges_e": {"the_kicked_Ge": 2.37, "mean_of_the_atoms_that_hold_it": {"O": -1.18}}, "the_slab's_gap_on_these_k_points_eV": 2.21}, "frozen_removal_energy": {"about": "The energy to take the kicked atoms far away with every atom frozen, theirs and the slab's, as single points on the r²SCAN structure. The slab and the free atoms are each neutral, and each the lowest that a few starting spins led to. The other methods start from r²SCAN's electronic states, and only rVV10 has long-range dispersion. Nothing relaxes, so it's more than a desorption energy.", "eV": {"r²SCAN": 15.72, "r²SCAN+rVV10": 15.95, "PBEsol": 15.88, "RPBE": 13.74, "HSE06": 16.07}, "the_methods": "agree that it costs energy", "spread_eV": 2.34, "spread_%_of_r²SCAN's": 14.9, "moments_in_r²SCAN_μB": {"free Ge": 2, "the slab that is left": 4.0}}, "trials_in_r²SCAN": [{"kick_eV": 8.581, "outcome": "GeO₂ comes clear, but would fall back", "after_fs": 280, "steps_calculated": 97, "highest_rise_Å": 3.56, "binding_that_remains_eV": 0.16, "spare_eV": -0.29, "drift_of_the_total_energy_%_of_the_kick": 4.2}, {"kick_eV": 9.053, "outcome": "GeO₂ leaves", "after_fs": 204, "steps_calculated": 72, "highest_rise_Å": 3.62, "binding_that_remains_eV": 0.1, "spare_eV": 0.06, "drift_of_the_total_energy_%_of_the_kick": 3.9}, {"kick_eV": 9.551, "outcome": "GeO₂ leaves", "after_fs": 170, "steps_calculated": 61, "highest_rise_Å": 3.59, "binding_that_remains_eV": 0.07, "spare_eV": 0.47, "drift_of_the_total_energy_%_of_the_kick": 3.6}, {"kick_eV": 13.39, "outcome": "GeO₂ leaves", "after_fs": 97, "steps_calculated": 42, "highest_rise_Å": 3.64, "kinetic_energy_along_the_normal_eV": 3.95, "binding_that_remains_eV": 0.22, "spare_eV": 3.54, "drift_of_the_total_energy_%_of_the_kick": 1.4}, {"kick_eV": 22.31, "outcome": "GeO₂ leaves", "after_fs": 67, "steps_calculated": 43, "highest_rise_Å": 3.83, "kinetic_energy_along_the_normal_eV": 11.63, "binding_that_remains_eV": 0.16, "spare_eV": 11.28, "drift_of_the_total_energy_%_of_the_kick": 0.9}], "the_slowest_flight_that_left": {"about": "In r²SCAN, after the kick of 9.053 eV. The rise, the kinetic energy and the pull are along the normal, for the centre of mass of the kicked atoms with any ligands that hung on them, less any that have broken away. Their moment is that within the PAW spheres, which hold only part of it.", "columns": ["fs", "rise_Å", "kinetic_energy_eV", "the_cell's_potential_energy_eV", "pull_back_eV_per_Å", "moment_μB"], "rows": [[10.76, 0.5, 6.69, 1.64, 7.06, 0.0], [25.04, 1.03, 4.23, 2.69, 2.5, 0.0], [42.11, 1.56, 3.16, 4.48, 2.42, 0.0], [60.11, 2.02, 1.91, 5.42, 2.14, 0.0], [87.11, 2.53, 0.84, 6.95, 1.17, 0.0], [132.11, 3.01, 0.18, 7.56, 0.34, 0.0], [195.11, 3.52, 0.49, 7.52, -1.04, 0.0]], "hardest_pull_eV_per_Å": 7.15, "at_a_rise_of_Å": 0.41, "as_GeO₂_comes_clear": {"angle_from_the_normal_deg": 0, "kinetic_energy_of_its_sideways_motion_eV": 0.0, "kinetic_energy_of_its_rotation_and_vibration_eV": 0.2, "kinetic_energy_of_the_slab_eV": 0.88, "largest_move_of_an_atom_of_the_slab_Å": 0.27}}, "least_energy_of_a_particle_that_could_give_the_kick": {"about": "By the kinematics of one elastic head-on collision, from the r²SCAN threshold. They hold only for one direct hit from behind the atom, as by an electron that has crossed a thin foil, and aren't thresholds for a plasma's ions.", "an_ion_eV": {"He": 45.3, "Ne": 13.2, "Ar": 9.79, "Kr": 9.01, "Xe": 9.78}, "an_electron_keV": 240.0}, "tests_of_the_method": {"The frozen removal energy in r²SCAN on a shifted 2×2 mesh": {"eV": 15.76, "difference_eV": 0.04, "difference_%": 0.2}}, "structure": {"about": "In Å, with atoms counted from 0.", "cell": [[10.619, 0.0, 0.0], [3.333, 10.083, 0.0], [0.0, 0.0, 25.9]], "symbols": ["O", "O", "O", "O", "O", "O", "Ge", "Ge", "Ge", "Ge", "Ge", "Ge", "Ge", "Ge", "Ge", "Ge", "Ge", "Ge", "O", "O", "O", "O", "O", "O", "O", "O", "O", "O", "O", "O", "O", "O", "O", "O", "O", "O", "O", "O", "O", "O", "O", "O", "Ge", "Ge", "Ge", "Ge", "Ge", "Ge", "Ge", "Ge", "Ge", "Ge", "Ge", "Ge", "O", "O", "O", "O", "O", "O", "O", "O", "O", "O", "O", "O", "O", "O", "O", "O", "O", "O", "O", "O", "O", "O", "O", "O", "Ge", "Ge", "Ge", "Ge", "Ge", "Ge", "Ge", "Ge", "Ge", "Ge", "Ge", "Ge", "O", "O", "O", "O", "O", "O", "O", "O", "O", "O", "O", "O", "O", "O", "O", "O", "O", "O", "O", "O", "O", "O", "O", "O", "Ge", "Ge", "Ge", "Ge", "Ge", "Ge", "Ge", "Ge", "Ge", "Ge", "Ge", "Ge", "O", "O", "O", "O", "O", "O", "O", "O", "O", "O", "O", "O", "O", "O", "O", "O", "O", "O"], "positions": [[8.796, 2.521, 2.0], [11.122, 4.201, 2.0], [2.828, 5.882, 2.0], [5.153, 7.562, 2.0], [7.478, 9.242, 2.0], [6.471, 0.84, 2.0], [10.618, 0.0, 3.459], [2.324, 1.68, 3.459], [4.649, 3.361, 3.459], [6.975, 5.041, 3.459], [9.3, 6.722, 3.459], [11.626, 8.402, 3.459], [9.959, 3.361, 3.066], [12.284, 5.041, 3.066], [3.99, 6.722, 3.066], [6.316, 8.402, 3.066], [5.308, 0.0, 3.066], [7.634, 1.68, 3.066], [11.103, 1.776, 3.162], [2.81, 3.457, 3.162], [5.135, 5.137, 3.162], [7.46, 6.818, 3.162], [9.786, 8.498, 3.162], [8.778, 0.096, 3.162], [8.814, 4.944, 3.163], [11.14, 6.625, 3.163], [2.846, 8.305, 3.163], [5.171, 9.986, 3.163], [4.163, 1.584, 3.163], [6.489, 3.264, 3.163], [8.796, 2.52, 4.44], [11.121, 4.2, 4.44], [2.827, 5.881, 4.44], [5.153, 7.561, 4.44], [7.478, 9.242, 4.44], [6.47, 0.84, 4.44], [10.617, 0.0, 5.256], [2.323, 1.68, 5.256], [4.649, 3.361, 5.256], [6.974, 5.041, 5.256], [9.299, 6.722, 5.256], [11.625, 8.402, 5.256], [8.795, 2.52, 6.282], [11.121, 4.2, 6.282], [2.827, 5.881, 6.282], [5.152, 7.561, 6.282], [7.478, 9.242, 6.282], [6.47, 0.84, 6.282], [1.16, 0.84, 6.512], [3.486, 2.52, 6.512], [5.811, 4.201, 6.512], [8.137, 5.881, 6.512], [10.462, 7.562, 6.512], [12.788, 9.242, 6.512], [9.244, 4.349, 6.39], [11.569, 6.029, 6.39], [3.276, 7.71, 6.39], [5.601, 9.39, 6.39], [4.593, 0.988, 6.39], [6.918, 2.668, 6.39], [10.672, 2.372, 6.391], [2.378, 4.052, 6.391], [4.704, 5.733, 6.391], [7.029, 7.413, 6.391], [9.355, 9.094, 6.391], [8.347, 0.692, 6.391], [10.617, -0.001, 7.677], [2.323, 1.68, 7.677], [4.649, 3.36, 7.677], [6.974, 5.041, 7.677], [9.3, 6.721, 7.677], [11.625, 8.402, 7.677], [8.795, 2.521, 8.258], [11.121, 4.201, 8.258], [2.827, 5.882, 8.258], [5.153, 7.562, 8.258], [7.478, 9.242, 8.258], [6.47, 0.84, 8.258], [10.618, 0.0, 9.665], [2.324, 1.68, 9.665], [4.649, 3.361, 9.665], [6.975, 5.041, 9.665], [9.3, 6.722, 9.665], [11.625, 8.402, 9.665], [9.959, 3.361, 9.433], [12.284, 5.041, 9.433], [3.99, 6.722, 9.433], [6.316, 8.402, 9.433], [5.308, 0.0, 9.433], [7.633, 1.68, 9.433], [11.066, 1.828, 9.556], [2.773, 3.508, 9.556], [5.098, 5.189, 9.556], [7.424, 6.869, 9.556], [9.749, 8.549, 9.556], [8.741, 0.147, 9.556], [8.851, 4.894, 9.557], [11.176, 6.574, 9.557], [2.882, 8.255, 9.557], [5.208, 9.935, 9.557], [4.2, 1.533, 9.557], [6.525, 3.214, 9.557], [8.796, 2.52, 10.694], [11.121, 4.201, 10.694], [2.828, 5.881, 10.694], [5.153, 7.562, 10.694], [7.479, 9.242, 10.694], [6.471, 0.84, 10.694], [10.617, 0.0, 11.526], [2.323, 1.681, 11.526], [4.649, 3.361, 11.527], [6.974, 5.042, 11.526], [9.3, 6.722, 11.527], [11.625, 8.403, 11.527], [8.796, 2.521, 12.504], [11.121, 4.201, 12.504], [2.828, 5.882, 12.504], [5.153, 7.562, 12.504], [7.478, 9.243, 12.504], [6.471, 0.841, 12.504], [1.161, 0.841, 12.901], [3.486, 2.521, 12.901], [5.812, 4.202, 12.901], [8.137, 5.882, 12.901], [10.463, 7.562, 12.901], [12.788, 9.243, 12.901], [9.28, 4.3, 12.8], [11.606, 5.98, 12.8], [3.312, 7.661, 12.8], [5.637, 9.341, 12.8], [4.63, 0.939, 12.8], [6.955, 2.619, 12.8], [10.637, 2.423, 12.801], [2.343, 4.103, 12.801], [4.668, 5.784, 12.801], [6.994, 7.464, 12.801], [9.319, 9.145, 12.801], [8.311, 0.742, 12.801], [10.618, 0.0, 13.988], [2.324, 1.681, 13.988], [4.649, 3.361, 13.988], [6.975, 5.042, 13.988], [9.3, 6.722, 13.988], [11.625, 8.402, 13.989]], "held_atoms": [0, 1, 2, 3, 4, 5, 6, 7, 8, 9, 10, 11, 12, 13, 14, 15, 16, 17, 18, 19, 20, 21, 22, 23, 24, 25, 26, 27, 28, 29, 30, 31, 32, 33, 34, 35, 36, 37, 38, 39, 40, 41, 42, 43, 44, 45, 46, 47, 48, 49, 50, 51, 52, 53, 54, 55, 56, 57, 58, 59, 60, 61, 62, 63, 64, 65, 66, 67, 68, 69, 70, 71], "kicked_atoms": [120], "direction_of_the_kick": [0, 0, 1], "moves_of_over_0.2_Å_by_the_end_of_the_trial_at_9.053_eV": {"Ge 120": [0.0, 0.0, 3.62], "Ge 121": [0.07, 0.05, -0.25], "Ge 125": [-0.07, -0.05, -0.26], "O 129": [0.01, -0.01, 0.26], "O 132": [-0.01, 0.01, 0.26], "O 138": [-0.09, -0.07, 2.67], "O 139": [0.1, 0.07, 2.67]}}, "run_times": ["r²SCAN relaxation in VASP (144 atoms): 598 s on 32 vCPUs (AMD EPYC).", "single point in VASP (r²SCAN), 9 runs (141 to 144 atoms): 184 to 1,155 s each on 32 vCPUs (AMD EPYC, Intel Xeon).", "single points of a free atom or molecule in VASP, in several spin states (r²SCAN), 6 runs (1 to 3 atoms): 32 to 99 s each on 16 vCPUs (AMD EPYC, Intel Xeon).", "a leg of a r²SCAN trajectory in VASP, 6 runs (144 atoms): 1,070 to 4,542 s each on 32 vCPUs (AMD EPYC, Intel Xeon).", "single points in VASP (r²SCAN, r²SCAN+rVV10, PBEsol, RPBE), 2 runs (143 to 144 atoms): 222 to 537 s each on 32 vCPUs (AMD EPYC).", "single points of a free atom or molecule in VASP, in several spin states (r²SCAN, r²SCAN+rVV10, PBEsol, RPBE) (1 atoms): 58 s on 16 vCPUs (Intel Xeon).", "r²SCAN single point in VASP, with Bader's charges by critic2 (144 atoms): 144 s on 32 vCPUs (Intel Xeon).", "single points in VASP (r²SCAN, HSE06), 2 runs (143 to 144 atoms): 817 to 2,306 s each on 32 vCPUs (AMD EPYC, Intel Xeon).", "single points of a free atom or molecule in VASP, in several spin states (r²SCAN, HSE06) (1 atoms): 72 s on 16 vCPUs (AMD EPYC)."]}